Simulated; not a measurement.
{"film": "amorphous InGaZnO₄ of low density (4.75 g/cm³)", "defect": "two H in an oxygen vacancy", "method": "Plane-wave PAW DFT in VASP 6.6.1, with the potentials In_d, Ga_d_GW, Zn, O and H, at 450 eV, in a periodic amorphous cell of about 72 metal atoms, made self-consistent at the one k-point (¼, ¼, ¼). Each run begins with a rough one in PBEsol, which in a charged cell gives a BRMIX warning, as it starts from neutral atoms. Every run is a single point at a structure that r²SCAN relaxed in our DFT code, in a cell that a learned potential had quenched. A defect's structure is a minimum from a search about one site. It needn't be the lowest there, nor its charge the stable one. The cell has one defect for about 100 O, and a uniform background cancels any charge. Its O are matched to the perfect film's by the least movement, which also names any vacant site, and a distance from the defect is from the nearest of that site and its H. r²SCAN and LAK are meta-GGAs, and HSE06 is a screened hybrid. A quadrupole coupling, as NMR sees it, is C_Q = eQV_zz/h, where V_zz is the largest principal value in size of the electric field gradient at the nucleus, with the atoms at rest and no spin. η is that tensor's asymmetry, from 0 to 1, and near 1 the sign of C_Q means little. Q is 2.85783 for ²H, −25.58 for ¹⁷O, 772 for ¹¹⁵In, 107 for ⁷¹Ga and 122 for ⁶⁷Zn, in mb (Pyykkö, Mol. Phys. 116, 1328, 2018), the last good to 8%. The cores are frozen, so their polarisation is left out. The atoms described are any H, any hydroxyl's O, the nearest metal to any H on metal and, where electrons are trapped, the nearby metal or pair of metals whose spheres gain most s electrons in r²SCAN. Beside an H, those must also match the metals that hold the electrons in our DFT code. If that leaves no O or no metal, the most changed one is added, which is that within 4 Å whose 1s level the defect moves most, up or down. In, Ga and Zn count as bonded to O within 2.65, 2.35 and 2.5 Å, and to H within 2.45, 2.2 and 2.25, and H to O within 1.3.", "film's_making": "The film is modelled by 8 cubic, periodic and stoichiometric cells of 168 atoms, with no surface and no hydrogen of their own. A learned potential cooled each from a melt, at 10 K/ps from 1,900 to 700 K, in a swollen box that it then released, which left it less dense, with wider voids. r²SCAN relaxed the cells to zero pressure, though a cube keeps a shear stress of about 1 GPa, and aged them: it put a vacancy (neutral, and +2) or a proton at each O, or a hydride beside each metal atom, relaxed, undid that and relaxed again, and kept any form that was over 0.04 eV lower with no O–O or metal–metal bond. A wider search can still find lower ones. A sputtered or ALD film isn't made so, and its structure may differ.", "known_errors": "Against PySCF's r²SCAN with all electrons in 11 small molecules, the gradients at In, Ga and Zn were on average 10 to 12% too small with the usual potentials, and 2 to 4% with semicore ones, which free the next s and p shells. With either they were about 4% too small at O, and 3% too large at H. In four cells of amorphous InGaZnO₄, semicore potentials raised In's by 10%, Ga's by 9% and Zn's by 4%. No value here is corrected for that. In five defects' cells with the usual potentials, a cutoff of 600 eV or four k-points moved an element's in r²SCAN by under 1% on average. No larger cell was tried, and no second code has repeated a film.", "lab_check": "Against seven measured couplings of Zn, Ga and O in crystalline oxides and hydroxides, r²SCAN's median miss was 20%, which misses our bar of 15%, LAK's 20% and HSE06's 18%. r²SCAN's were 20 to 26% too small at three Ga, 43% at the one Zn, and up to 17% too large at three O. With semicore potentials, which we tried afterwards, its median miss was 18%. We found none at In or H, or in a film.", "series": "Quadrupole couplings: pairs of H in oxygen vacancies in amorphous InGaZnO₄ of low density (4.75 g/cm³)", "cell": {"name": "cell 8, site 99, from a later search", "atoms_with_no_defect": "In24 Ga24 Zn24 O96", "side_Å": 13.98, "film's_density_g/cm³": 4.75}, "charge": "0", "hydrogen_is": "two H on metals", "metals_about_the_vacant_site_in_the_perfect_film": "In2GaZn", "atoms_within_4_Å_of_the_defect_or_described_below,_by_their_numbers_in_this_cell,_xyz_in_Å": "the vacant site: 1.03 0.85 -1.35; H 167: 0.00 0.00 0.00; H 168: 1.88 0.82 -1.30; Ga 42: -1.02 1.21 -0.31; In 16: 1.96 2.44 -0.54; Zn 61: -0.36 -1.57 1.09; In 6: 2.89 -0.45 -2.59; Zn 50: 0.16 0.41 -3.71; O 127: 1.32 -0.98 1.97; O 78: -0.23 2.90 -0.42; O 160: -2.18 0.93 1.11; O 131: 0.74 -1.21 -2.93; O 165: 4.52 0.68 -1.86; O 166: -1.66 0.80 -2.02; O 125: 0.49 -2.69 -0.19; O 132: 2.16 0.88 -4.13; O 147: 1.53 3.64 -2.31; O 144: 3.38 -1.79 -1.02; Ga 38: 1.48 0.74 2.53; O 84: 1.69 2.23 1.52; Ga 47: -0.10 -2.60 -1.89; O 85: 3.95 3.20 -0.41; Zn 57: 2.36 2.83 -3.85; Ga 33: 4.88 2.50 -1.80; O 158: -1.86 -2.02 2.19; Ga 31: -1.75 1.20 2.91; Ga 28: -0.12 4.26 -1.69; O 129: -0.10 0.82 3.53; O 101: -1.90 -2.50 -1.99; In 5: 5.13 -0.80 -0.48; O 77: -0.73 1.79 -4.56", "about_this_form": ["The perfect film here is a lower form of the cell, to which the search for this defect led.", "The film doesn't go back once this defect is undone, so its changes include a lasting rearrangement."], "nuclei": [{"nucleus": "²H of atom 167", "is": "an H on metal", "neighbours_(and_how_many_O_each_metal_has)": "Ga at 1.61 Å (3 O), Zn at 1.95 Å (3 O); nearest O at 2.56 and 2.61 Å", "C_Q_MHz": {"r²SCAN": 0.066, "LAK": 0.069, "HSE06": 0.067}, "η": {"r²SCAN": 0.19, "LAK": 0.19, "HSE06": 0.2}}, {"nucleus": "²H of atom 168", "is": "an H on metal", "neighbours_(and_how_many_O_each_metal_has)": "In at 1.79 Å (4 O), In at 2.07 Å (5 O); nearest O at 2.70 and 2.84 Å", "C_Q_MHz": {"r²SCAN": 0.066, "LAK": 0.069, "HSE06": 0.068}, "η": {"r²SCAN": 0.1, "LAK": 0.11, "HSE06": 0.1}}, {"nucleus": "¹⁷O of atom 165", "is": "the most changed O within 4 Å", "neighbours_(and_how_many_O_each_metal_has)": "Ga at 1.86 Å (4 O), In at 2.11 Å (5 O), In at 2.11 Å (5 O)", "from_the_defect_Å": 2.7, "in_the_perfect_film": "Ga at 1.90 Å (4 O), In at 2.13 Å (5 O), In at 2.23 Å (6 O), In at 2.43 Å (6 O)", "moved_from_there_Å": 0.87, "in_the_perfect_film_in_r²SCAN": {"C_Q_MHz": 3.19, "η": 0.76}, "C_Q_MHz": {"r²SCAN": 5.42, "LAK": 4.98, "HSE06": 5.63}, "η": {"r²SCAN": 0.56, "LAK": 0.57, "HSE06": 0.56}}, {"nucleus": "⁷¹Ga of atom 42", "is": "the nearest metal to an H on metal", "neighbours": "O at 1.84, 1.87 and 1.88 Å; H at 1.61 Å; nearest metal Zn at 3.18 Å", "from_the_defect_Å": 1.61, "in_the_perfect_film": "O at 1.83, 1.87, 1.87 and 1.88 Å; nearest metal In at 2.96 Å", "moved_from_there_Å": 0.51, "in_the_perfect_film_in_r²SCAN": {"C_Q_MHz": 14.2, "η": 0.53}, "C_Q_MHz": {"r²SCAN": 11.2, "LAK": 11.0, "HSE06": 11.2}, "η": {"r²SCAN": 0.64, "LAK": 0.66, "HSE06": 0.69}}, {"nucleus": "¹¹⁵In of atom 16", "is": "the nearest metal to an H on metal", "neighbours": "O at 2.09, 2.13, 2.18 and 2.24 Å; H at 1.79 Å; nearest metal Ga at 2.99 Å", "from_the_defect_Å": 1.79, "in_the_perfect_film": "O at 2.10, 2.13, 2.17, 2.19, 2.36 and 2.43 Å; nearest metal Ga at 2.96 Å", "moved_from_there_Å": 0.17, "in_the_perfect_film_in_r²SCAN": {"C_Q_MHz": 249, "η": 0.15}, "C_Q_MHz": {"r²SCAN": -92, "LAK": -93, "HSE06": -96}, "η": {"r²SCAN": 0.87, "LAK": 0.86, "HSE06": 0.89}}], "other_atoms_within_4_Å": {"columns": "the atom (and its neighbours), its distance from the defect in Å, C_Q in MHz in the perfect film in r²SCAN, the same here in r²SCAN, LAK and HSE06, and η here in r²SCAN", "rows": ["Zn 61 (3 O and 1 H, was 4 O) 1.95 23.3 34.2 34.4 34.4 0.64", "In 6 (5 O and 1 H, was 6 O) 2.07 214 183 180 194 0.09", "Zn 50 (3 O, was 5 O) 2.56 -30.9 -44.4 -44.4 -46.7 0.88", "O 127 (Ga2Zn) 2.56 5.06 5.01 4.65 5.20 0.88", "O 78 (InGa2) 2.58 -4.89 -5.55 -5.28 -5.67 0.74", "O 160 (InGa2, was Ga2Zn) 2.61 5.19 5.19 4.86 5.33 0.44", "O 131 (InGaZn2) 2.62 -2.42 -2.57 -2.39 -2.65 0.85", "O 166 (In2Ga, was In2GaZn) 2.73 3.16 3.11 2.90 3.30 0.58", "O 125 (InGaZn) 2.74 5.53 5.32 4.89 5.52 0.02", "O 132 (In2Zn2) 2.85 2.71 -1.74 -1.57 -1.97 0.90", "O 147 (InGaZn) 3.00 4.83 4.92 4.56 5.09 0.53", "O 144 (In3) 3.02 5.76 5.39 4.86 5.71 0.64", "Ga 38 (4 O) 3.03 -20.0 -19.3 -19.4 -20.2 0.32", "O 84 (InGaZn) 3.16 6.27 6.22 5.83 6.41 0.33", "Ga 47 (4 O) 3.22 17.2 19.8 19.8 20.7 0.62", "O 85 (InGaZn) 3.28 4.52 5.71 5.28 5.92 0.23", "Zn 57 (4 O) 3.28 -20.4 -18.0 -18.3 -18.9 0.79", "Ga 33 (4 O) 3.48 -26.4 -26.4 -26.2 -27.6 0.88", "O 158 (InZn2) 3.52 6.06 6.07 5.60 6.24 0.28", "Ga 31 (4 O) 3.60 28.9 -17.9 -17.8 -18.6 0.89", "Ga 28 (4 O) 3.61 21.0 23.1 22.9 23.9 0.47", "O 129 (Ga2Zn) 3.63 4.76 5.20 4.91 5.34 0.77", "O 101 (InGa2) 3.71 4.85 4.92 4.57 5.08 0.48", "In 5 (5 O) 3.72 -107 -175 -173 -186 0.95", "O 77 (In2Zn) 3.79 4.87 4.93 4.46 5.20 0.62"]}, "run_times": ["r²SCAN ground state, with core levels and field gradients, in VASP, 2 runs (168 to 169 atoms): 892 to 913 s each on 16 vCPUs (AMD EPYC, Intel Xeon).", "LAK ground state, with core levels and field gradients, in VASP (169 atoms): 887 s on 16 vCPUs (AMD EPYC).", "HSE06 ground state, with core levels and field gradients, in VASP (169 atoms): 4,640 s on 16 vCPUs (AMD EPYC)."]}